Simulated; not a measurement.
{"formula": "K3AgGe4", "space_group": "Pmmn", "property": "refractive index and optical absorption", "method": {"name": "r²SCAN by independent particles, moved to HSE06's gap, without excitons, local fields, phonons or spin–orbit coupling", "program": "dft", "known_error": "In our tests on 54 crystals with direct gaps over 1.2 eV, it missed the refractive index measured below the gap by 3% on average, while Abbe numbers were about a quarter too high, and absorption near the edge was often only half the measured."}, "notes": ["The onsets share the error of HSE06's gap. In our tests on 80 compounds of Cu or Ag, HSE06 missed the measured gap by 0.35 eV on average, and was usually too narrow.", "Coordinates of k are in the reciprocal axes of the conventional cell.", "The remaining notes are on the crystal's structure and ground state.", "In an intermetallic compound, boride, carbide or silicide of a transition metal, the gap in r²SCAN can be too wide as well as too narrow."], "structure": {"origin_choice": 2, "cell": {"a": 6.686, "b": 11.836, "c": 6.186}, "sites": [["K", "2a", 0.25, 0.25, 0.077], ["K", "4e", 0.25, 0.0146, 0.6661], ["Ag", "2b", 0.25, 0.75, 0.8104], ["Ge", "4e", 0.25, 0.6343, 0.1749], ["Ge", "4f", 0.5471, 0.25, 0.5592]], "relaxed_in": "r²SCAN", "starting_structure": "a calculated one from the Alexandria database"}, "values": {"refractive_index_at_long_wavelengths": 2.94, "electronic_permittivity": 8.7, "refractive_index_at_589_nm": 4.05, "refractive_index_at_589_nm_by_polarisation": {"along a": 4.02, "along b": 3.37, "along c": 4.77}, "birefringence_at_long_wavelengths": 0.582, "birefringence_at_589_nm": 1.408, "abbe_number": null, "onset_of_direct_absorption_at_1_per_μm_eV": 1.85, "onset_above_band_gap_eV": 0.55, "onset_of_direct_absorption_at_10_per_μm_eV": 1.99, "direct_absorption_at_589_nm_per_μm": 15, "efficiency_of_an_ideal_solar_cell_0.5_μm_thick_by_direct_absorption_percent": 16.7}, "ground_state": {"method": "r²SCAN", "program": "dft", "energy_above_hull_meV_per_atom": 0, "magnetic_order": "none"}, "notes_on_the_results": {"notes": ["Every transition is moved up by 0.25 eV, which makes the least direct gap 1.73 eV, as in HSE06. The band gap in HSE06 is 1.30 eV, and without phonons nothing is absorbed between the two.", "The transition across r²SCAN's least direct gap, at a point near k = (0, 0, 0.04), is forbidden or nearly so: its Kane energy 2|p|²/m is under 0.01 eV. The first transition at that point whose mean Kane energy is 1 eV or more lies 0.39 eV higher.", "Some polarisation reaches 1 per μm at 1.83 eV, and at 1.94 eV all of them do, a spread of 0.11 eV. By axis, it is first reached at 1.90 eV along a, 1.94 eV along b and 1.83 eV along c.", "Up to 9 eV, the mean ε₂, smoothed by 0.1 eV, has peaks of 11 at 2.4 eV and 15 at 3.7 eV.", "Light of 589 nm lies above the direct gap, so the index there is the real part of a complex one, which we haven't tested and which can change fast with the wavelength. The mean index doesn't rise from 656 nm to 486, where it is 3.99 and 3.38, so it has no Abbe number.", "The mean indices, the absorption, its onsets and the efficiency are from n and k averaged over the three principal polarisations, whose permittivities are the eigenvalues of the complex tensor. The electronic permittivity is the mean of those eigenvalues in the static limit, and so needn't be the mean index squared. At 589 nm the three polarisations have indices of 3.37, 4.02 and 4.77, and coefficients 4πk/λ of 2.4, 7.9 and 34 per μm. Where the polarisations differ much, a real film or powder can be far from their mean, depending on its grains' size and orientation.", "Sunlight (AM1.5G) offers 35.9 mA/cm² above the band gap of 1.30 eV, of which a film 500 nm thick on a mirror, with no reflection at its front, absorbs 18.5 by direct transitions. With only the radiative loss of a perfect absorber with that gap, a film's efficiency would be 16.7%. With so indirect a gap a real film also absorbs with a phonon's help, as silicon does, and could be far more efficient."]}, "run_times": {"this_property": ["HSE06 single point with band energies (16 atoms, 32 k-points, bands at 4 k-points): 40 s on 32 vCPUs (Intel Xeon).", "r²SCAN single point with independent-particle optics (16 atoms, 36 k-points, 18-point k-mesh for the optics, 188 bands, k·p interpolation between the k-points): 80 s on 4 vCPUs (Intel Xeon).", "r²SCAN single point with independent-particle optics (16 atoms, 36 k-points, 1 k-point for the optics, 26 empty bands): 23 s on 4 vCPUs (Intel Xeon).", "Together these used 28 vCPU-minutes."]}}